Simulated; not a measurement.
{"formula": "YTa(PO4)2(SO4)", "space_group": "Cc", "property": "band gap", "method": {"name": "HSE06, without phonons or spin–orbit coupling, but for the values that name the coupling", "program": "dft", "known_error": "In our tests on 35 oxides of early transition metals to which it gave over 4 eV, HSE06's gap was always wider than the measured one, mostly an edge of absorption, by 1.0 eV on average."}, "notes": ["The change that spin–orbit coupling makes to the gap is from HSE06 made self-consistent with it.", "Coordinates of k are in the reciprocal axes of the conventional cell."], "structure": {"cell": {"a": 15.49, "b": 8.919, "c": 9.241, "beta": 124.73}, "sites": [["Y", "4a", -0.0028, 0.2492, -0.008], ["Ta", "4a", 0.2169, 0.2606, 0.6487], ["P", "4a", 0.127, 0.4715, 0.8352], ["P", "4a", 0.4659, 0.3663, 0.8308], ["S", "4a", 0.2442, 0.0811, 0.3408], ["O", "4a", 0.0519, 0.4377, 0.1772], ["O", "4a", 0.0778, 0.3578, 0.8857], ["O", "4a", 0.0671, 0.2121, 0.491], ["O", "4a", 0.1606, 0.1615, 0.1894], ["O", "4a", 0.2019, 0.4212, 0.4962], ["O", "4a", 0.2028, 0.3874, 0.7992], ["O", "4a", 0.2306, 0.084, 0.8046], ["O", "4a", 0.2407, 0.105, 0.4973], ["O", "4a", 0.345, 0.1248, 0.377], ["O", "4a", 0.3688, 0.2773, 0.7996], ["O", "4a", 0.4601, 0.4744, 0.3763], ["O", "4a", 0.4646, 0.3523, 0.6689]], "relaxed_in": "r²SCAN", "starting_structure": "a calculated one from the Materials Project"}, "values": {"band_gap_eV": 4.8, "gap_type": "direct", "valence_top_at": "zone-boundary point k = (1, 0, 0)", "conduction_bottom_at": "zone-boundary point k = (1, 0, 0)", "least_direct_gap_eV": 4.8, "band_gap_with_spin_orbit_eV": 4.76, "least_direct_gap_with_spin_orbit_eV": 4.76}, "ground_state": {"method": "r²SCAN", "program": "dft", "energy_above_hull_meV_per_atom": 36, "band_gap_eV": 3.66, "band_gap_with_spin_orbit_eV": 3.6, "magnetic_order": "none"}, "run_times": {"this_property": ["HSE06 single point with band energies (34 atoms, 16 k-points, bands at 3 k-points): 67 s on 16 vCPUs (AMD EPYC).", "HSE06 single point (34 atoms, 2×2×2 k-mesh): 17 s on 16 vCPUs (AMD EPYC).", "HSE06+SOC single point (34 atoms, 2×2×2 k-mesh): 1.8 min on 16 vCPUs (AMD EPYC).", "Together these used 50 vCPU-minutes."]}}